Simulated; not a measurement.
{"formula": "PbHg2Cl6", "space_group": "P-1", "property": "one free layer's structure and bands, and the energy to peel it off the crystal", "method": {"name": "r²SCAN+rVV10, with HSE06 for the gap that is marked so", "program": "dft", "known_error": "In our tests its exfoliation energies lay within the wide scatter of measurements for three crystals and 35% under the one measurement for a fourth, the gaps of 11 monolayers were on average a fifth narrower than tunnelling spectra give on a substrate (which itself narrows them), and the ionisation energies of three dichalcogenides were within 0.15 eV of the usual values on a substrate, so that with the narrow gaps their affinities came out 0.4 to 0.6 eV too large, while wide-gap BN's ionisation energy was 1.5 eV too small. Those tests were all without HSE06."}, "notes": ["Energies are for each Å² that the layer has in the crystal.", "Here k is in the reciprocal vectors of the layer's cell.", "The layer's other figures leave out spin–orbit coupling.", "The layer was relaxed with about 14 Å of vacuum between its images, keeping its symmetry, and wasn't tested for distortions or unstable vibrations.", "The space group and the ground state are the bulk crystal's, as are the sizes of the errors in the later notes, though their warnings about the method hold for the layer too.", "The remaining notes are on the crystal's structure and ground state.", "Without spin–orbit coupling, the gap in r²SCAN+rVV10 of a halide of Tl or Pb is typically about 10% too narrow."], "caution": "Some of these results are doubtful; see the notes after them.", "values": {"exfoliation_energy_meV_per_Å2": null, "exfoliation_energy_without_relaxing_the_layer_meV_per_Å2": 26.3, "layer_band_gap_eV": null, "layer_spacing_in_the_crystal_Å": 9.42, "shortest_contact_between_layers_Å": 3.13}, "structure": {"free_layer": {"layer_group_in_its_standard_setting": "p-1", "cell": {"a": 4.117, "b": 5.708, "gamma": 88.82}, "columns": ["element", "x", "y", "height_Å"], "atoms": [["Pb", 0.0, 0.0, 0.0], ["Hg", 0.4273, 0.447, -3.301], ["Hg", 0.5727, 0.553, 3.301], ["Cl", 0.8157, 0.4405, -4.968], ["Cl", 0.5131, 0.9612, -2.033], ["Cl", 0.0604, 0.4685, -1.49], ["Cl", 0.9396, 0.5315, 1.49], ["Cl", 0.4869, 0.0388, 2.033], ["Cl", 0.1843, 0.5595, 4.968]], "relaxed_in": "r²SCAN+rVV10"}, "bulk_crystal": {"cell": {"a": 4.076, "b": 6.591, "c": 9.797, "alpha": 75.34, "beta": 94.68, "gamma": 84.52}, "sites": [["Pb", "1a", 0, 0, 0], ["Hg", "2i", 0.3465, 0.3857, 0.3391], ["Cl", "2i", 0.0843, 0.4354, 0.8397], ["Cl", "2i", 0.2098, 0.7541, 0.4828], ["Cl", "2i", 0.5228, 0.0824, 0.1828]], "relaxed_in": "r²SCAN+rVV10", "starting_structure": "a calculated one from the Alexandria database"}}, "ground_state": {"method": "r²SCAN+rVV10", "program": "dft", "energy_above_hull_meV_per_atom": 50, "magnetic_order": "none"}, "notes_on_the_results": {"notes": ["The state of the free layer is in doubt, since its cell was still changing at our limit on its steps. So the relaxed layer's figures are unreliable, and none is given as a value. Its structure is given as its runs left it.", "The layer changes its shape when it's freed, with atoms moving by up to 0.9 Å.", "Where the edges lie is less sure than the gap, since other valleys may come close.", "In HSE06, by the DFT code, at the same positions and without spin–orbit coupling, the layer's gap is 4.27 eV, indirect by 0.21 eV. The crystal's gap in HSE06 is 3.57 eV.", "In the DFT code's r²SCAN+rVV10, the layer's gap is 3.43 eV with spin–orbit coupling and 3.46 eV without.", "The shortest contact between the crystal's layers is Hg–Cl, which may be partly a chemical bond, unlike those in the van der Waals crystals of our tests."]}, "run_times": {"this_property": ["r²SCAN+rVV10 single point, 10 runs (9 atoms): from 13 s to 25 s (both of those: 72 k-points) on 4 vCPUs (Intel Xeon), summing to 3.0 min.", "r²SCAN+rVV10 relaxation in a fixed cell, 12 runs (9 atoms, 24 k-points, cell with vacuum): from 9 s (5 steps) to 32 s (14 steps) on 16 vCPUs (Intel Xeon), summing to 3.5 min.", "r²SCAN+rVV10 single point with band energies, 4 runs (9 atoms, cell with vacuum): from 9 s (20 k-points, bands at 29 k-points) to 14 s (20 k-points, bands at 75 k-points) on 16 vCPUs (Intel Xeon), summing to 46 s.", "HSE06 single point with band energies (9 atoms, 18 k-points, bands at 2 k-points, cell with vacuum): 15 s on 32 vCPUs (Intel Xeon).", "HSE06 single point with band energies (9 atoms, 48 k-points, bands at 4 k-points): 23 s on 16 vCPUs (Intel Xeon).", "r²SCAN+rVV10+SOC single point with band energies (9 atoms, 18 k-points, bands at 15 k-points, cell with vacuum): 12 s on 16 vCPUs (Intel Xeon).", "Together these used 98 vCPU-minutes."]}}